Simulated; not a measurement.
{"material": "LaAl₀.₇₅Sc₀.₂₅O₃/LaGaO₃ on LaGaO₃(001)", "family": "junctions of perovskite oxides", "design": {"substrate": "LaGaO3", "face": "001", "first": "LaAl0.75Sc0.25O3", "second": "LaGaO3"}, "junction": "LaAl₀.₇₅Sc₀.₂₅O₃/LaGaO₃ on LaGaO₃(001)", "structure": "perovskite", "substrate": "LaGaO₃", "face": "(001)", "method": {"program": "dft", "version": "0.2.0 for most permittivities and relaxations of superlattices", "settings": "PAW at 520 eV. Each layer is relaxed in r²SCAN as a strained bulk crystal. Its band edges are those of a dielectric-dependent hybrid, which is PBE0 with its share of exact exchange set once to the inverse of the layer's electronic permittivity in r²SCAN. r²SCAN adds the shifts from a finer k-mesh and from spin–orbit coupling. The potentials at the atoms of an r²SCAN superlattice line up the two layers, whose middles are held while the interfaces relax, and the barriers are the mean of its two interfaces'."}, "check_against_measurements": {"summary": "The barrier for holes was compared with five measured junctions (Schafranek et al., 2011; Treske et al., 2015; Baniecki et al., 2017; Kim et al., 2019; Hoffmann et al., 2026), which are too few for a verdict. Two of the five are photoemission values that their authors think 0.3 and 0.4 eV too small, and two more junctions were left out since laboratories disagree. Its mean error was 0.58 eV in a value, more than the measured values' mean size of 0.34 eV, and 0.43 eV in a change between two junctions, which beats predicting no change (0.73 eV) only through one of the five. Two barriers calculated as 1.1 eV were measured as 0.16 and 0.30 eV, and one calculated as −0.54 eV as 0.15 eV. HSE06, which hadn't been chosen beforehand, did better on the same five, with 0.37 eV in a value and 0.16 eV in a change. The barrier for electrons did worse than predicting no change, with a mean error of 1.2 eV on six junctions, whose values were derived from valence offsets and gaps, or from tunnelling fits that their authors call underestimates (Kim et al., 2017 and 2019; Cho et al., 2021). Alloys and the gaps are unchecked.", "properties": {"barrier for holes": {"bar": "missed, with too few cases, an error in a change of 0.43 eV, against a bar of 0.35 and 0.73 for predicting no change, and an error in a value of 0.58 eV, against a bar of 0.17", "least_change_taken_as_resolved": "0.75 eV"}}, "failed": {"barrier for electrons": "an error in a change of 0.83 eV, against a bar of 0.13 and 0.27 for predicting no change"}}, "warnings": "An alloy is one small ordered cell, the interfaces are undoped, and the atoms don't vibrate. Whether a layer could be grown, or would relax its strain, separate or take another structure, is untested. Each bulk layer keeps a centre of inversion, so a ferroelectric is calculated unpolarised. The superlattice's free planes can polarise. In five junctions with a titanate, barring their moves in the plane changed the r²SCAN line-up by up to 0.05 eV. Relaxed in the DFT code's r²SCAN, eleven alloys' lattice constants lay from 0.1% below to 0.8% above the interpolated ones, so an alloy's strains can be out by that much. Two B cations in equal amounts are in rock-salt order, whose gap may be far from a random alloy's. The layers share an AO plane at one interface and a BO₂ plane at the other, and the barriers are the mean of the two. Those planes leave no charge even where the cations' valences differ, so any electron gas is left out.", "definitions": "The barrier for electrons is the second layer's conduction edge less the first's, and that for holes is the first's valence edge less the second's. Of the four methods, the last is the result, and the only one that the check against measurements speaks of. The substrate only sets the lattice in the plane. Strain is positive under tension, against a lattice that in an alloy is interpolated linearly between calculated ones.", "barriers_from_the_first_layer_into_the_second_eV": {"r²SCAN": {"electrons": -0.303, "holes": 0.127}, "HSE06": {"electrons": -0.285, "holes": 0.142}, "dielectric-dependent hybrid": {"electrons": -0.359, "holes": 0.096}, "that hybrid with spin–orbit coupling": {"electrons": -0.36, "holes": 0.095}}, "calculated_alignment": "between straddling and staggered, as one barrier is under 0.1 eV", "layers": [{"material": "LaAl₀.₇₅Sc₀.₂₅O₃", "is_an_ordered_model_of_an_alloy": true, "strains_along_the_cell_vectors_in_the_plane_percent": [0.99, 0.99], "principal_strains_in_the_plane_percent": [0.99, 0.99], "strain_along_the_growth_percent": -0.48, "mean_bonds_A": {"Al–O": 1.928, "Sc–O": 2.062}, "mean_B_O_B_angles_degrees": {"in the plane": 162.8, "across the plane": 163.5}, "electronic_permittivity_r2scan": 4.48, "share_of_exact_exchange": 0.223, "orbitals_of_the_edges_r2scan": {"valence": {"O 2p": 0.933, "La 5p": 0.009, "La 5d": 0.044, "La 4f": 0.01}, "conduction": {"O 2s": 0.043, "O 2p": 0.046, "La 5d": 0.709, "La 4f": 0.196}}, "gap_eV": {"r²SCAN": 4.578, "HSE06": 5.578, "dielectric-dependent hybrid": 6.085, "that hybrid with spin–orbit coupling": 6.087}, "structure_before_relaxing_A": {"symbols": ["O", "O", "O", "O", "O", "O", "O", "O", "O", "O", "O", "O", "Al", "Al", "Al", "Sc", "La", "La", "La", "La"], "cell": [[5.509, 0.0, 0.0], [0.0, 5.509, 0.0], [0.0, 0.0, 7.669537]], "positions": [[1.239525, 1.514975, -0.191727], [3.994025, 1.239525, 0.191727], [1.514975, 4.269475, -0.191727], [4.269475, 3.994025, 0.191727], [0.275467, 0.0, 1.917384], [2.479033, 2.7545, 1.917384], [1.239525, 1.514975, 4.026495], [3.994025, 1.239525, 3.643041], [1.514975, 4.269475, 4.026495], [4.269475, 3.994025, 3.643041], [-0.275467, 0.0, 5.752152], [3.029967, 2.7545, 5.752152], [0.0, 0.0, 0.0], [2.7545, 2.7545, 0.0], [0.0, 0.0, 3.834768], [2.7545, 2.7545, 3.834768], [2.7545, 0.0, 1.917384], [0.0, 2.7545, 1.917384], [2.7545, 0.0, 5.752152], [0.0, 2.7545, 5.752152]]}, "structure_after_relaxing_A": {"symbols": ["O", "O", "O", "O", "O", "O", "O", "O", "O", "O", "O", "O", "Al", "Al", "Al", "Sc", "La", "La", "La", "La"], "cell": [[5.509, 0.0, 0.0], [0.0, 5.509, 0.0], [0.00432, 0.056267, 7.677587]], "positions": [[1.439527, 1.363917, 7.448384], [4.202374, 1.43688, 0.141788], [1.310946, 4.128387, 7.535799], [4.073793, 4.20135, 0.229203], [0.273398, 0.09602, 1.89122], [2.491176, 2.706366, 1.816208], [1.081917, 1.579136, 4.053331], [3.962908, 1.106984, 3.68781], [1.550412, 4.458283, 3.989777], [4.431403, 3.986131, 3.624256], [5.239922, -0.039752, 5.786366], [3.022144, 2.858901, 5.861378], [0.0, -0.0, -0.0], [2.7545, 2.7545, 0.0], [0.00216, 0.028134, 3.838793], [2.75666, 2.782634, 3.838793], [2.749221, -0.00256, 1.873003], [0.009192, 2.72219, 1.864631], [2.764099, 0.058827, 5.804584], [-0.004872, 2.843077, 5.812956]]}}, {"material": "LaGaO₃", "is_an_ordered_model_of_an_alloy": false, "strains_along_the_cell_vectors_in_the_plane_percent": [0.0, 0.0], "principal_strains_in_the_plane_percent": [0.0, 0.0], "strain_along_the_growth_percent": -0.03, "mean_bonds_A": {"Ga–O": 1.98}, "mean_B_O_B_angles_degrees": {"in the plane": 159.9, "across the plane": 157.8}, "electronic_permittivity_r2scan": 4.63, "share_of_exact_exchange": 0.216, "orbitals_of_the_edges_r2scan": {"valence": {"O 2p": 0.931, "La 5p": 0.015, "La 5d": 0.041, "La 4f": 0.008}, "conduction": {"O 2s": 0.252, "O 2p": 0.09, "Ga 4s": 0.513, "La 5s": 0.013, "La 6s": 0.073, "La 5d": 0.049, "La 4f": 0.009}}, "gap_eV": {"r²SCAN": 4.402, "HSE06": 5.435, "dielectric-dependent hybrid": 5.822, "that hybrid with spin–orbit coupling": 5.822}, "structure_before_relaxing_A": {"symbols": ["O", "O", "O", "O", "O", "O", "O", "O", "O", "O", "O", "O", "Ga", "Ga", "Ga", "Ga", "La", "La", "La", "La"], "cell": [[5.509, 0.0, 0.0], [0.0, 5.509, 0.0], [0.0, 0.0, 7.79]], "positions": [[1.239525, 1.514975, -0.194773], [3.994025, 1.239525, 0.194773], [1.514975, 4.269475, -0.194773], [4.269475, 3.994025, 0.194773], [0.275418, 0.0, 1.9475], [2.479082, 2.7545, 1.9475], [1.239525, 1.514975, 4.089773], [3.994025, 1.239525, 3.700227], [1.514975, 4.269475, 4.089773], [4.269475, 3.994025, 3.700227], [-0.275418, 0.0, 5.8425], [3.029918, 2.7545, 5.8425], [0.0, 0.0, 0.0], [2.7545, 2.7545, 0.0], [0.0, 0.0, 3.895], [2.7545, 2.7545, 3.895], [2.7545, 0.0, 1.9475], [0.0, 2.7545, 1.9475], [2.7545, 0.0, 5.8425], [0.0, 2.7545, 5.8425]]}, "structure_after_relaxing_A": {"symbols": ["O", "O", "O", "O", "O", "O", "O", "O", "O", "O", "O", "O", "Ga", "Ga", "Ga", "Ga", "La", "La", "La", "La"], "cell": [[5.509, 0.0, 0.0], [0.0, 5.509, 0.0], [0.0, 0.0, 7.788001]], "positions": [[1.243878, 1.513764, 7.500747], [3.998378, 1.240736, 0.287254], [1.510622, 4.268264, 7.500747], [4.265122, 3.995236, 0.287254], [0.379071, 0.049131, 1.947], [2.375429, 2.803631, 1.947], [1.243878, 1.513764, 4.181254], [3.998378, 1.240736, 3.606747], [1.510622, 4.268264, 4.181254], [4.265122, 3.995236, 3.606747], [5.129929, -0.049131, 5.841001], [3.133571, 2.705369, 5.841001], [0.0, 0.0, 0.0], [2.7545, 2.7545, 0.0], [0.0, 0.0, 3.894], [2.7545, 2.7545, 3.894], [2.785178, -0.117727, 1.947], [-0.030678, 2.636773, 1.947], [2.723822, 0.117727, 5.841001], [0.030678, 2.872227, 5.841001]]}}], "superlattice": {"thicknesses_A": {"LaAl₀.₇₅Sc₀.₂₅O₃": 21.1, "LaGaO₃": 25.3}, "atoms_held": [1, 3, 6, 8, 11, 14, 17, 20, 23, 26, 29, 31, 34, 36, 39, 42, 45, 48, 51, 53, 56, 59, 63, 66, 70, 73, 76, 79, 82, 85, 89, 92, 95, 98, 102, 105, 108, 111, 115, 118], "structure_before_relaxing_A": {"symbols": ["O", "O", "O", "O", "O", "O", "O", "O", "O", "O", "O", "O", "O", "O", "O", "O", "O", "O", "O", "O", "O", "O", "O", "O", "O", "O", "O", "O", "O", "O", "O", "O", "O", "Al", "Al", "Al", "Al", "Al", "Al", "Al", "Al", "Sc", "Sc", "Sc", "La", "La", "La", "La", "La", "La", "La", "La", "La", "La", "La", "O", "O", "O", "O", "O", "O", "O", "O", "O", "O", "O", "O", "O", "O", "O", "O", "O", "O", "O", "O", "O", "O", "O", "O", "O", "O", "O", "O", "O", "O", "O", "O", "O", "O", "O", "O", "O", "O", "O", "Ga", "Ga", "Ga", "Ga", "Ga", "Ga", "Ga", "Ga", "Ga", "Ga", "Ga", "Ga", "Ga", "La", "La", "La", "La", "La", "La", "La", "La", "La", "La", "La", "La", "La"], "cell": [[5.509, 0.0, 0.0], [0.0, 5.509, 0.0], [0.01188, 0.154734, 46.424368]], "positions": [[1.447087, 1.462384, 46.195165], [1.439527, 1.363917, 7.448384], [1.443847, 1.420184, 15.125971], [4.206694, 1.493147, 7.819375], [4.211014, 1.549414, 15.496962], [1.318506, 4.226854, 46.28258], [1.310946, 4.128387, 7.535799], [1.315266, 4.184654, 15.213386], [4.078113, 4.257617, 7.90679], [4.082433, 4.313884, 15.584377], [0.273398, 0.09602, 1.89122], [0.277718, 0.152287, 9.568807], [0.282038, 0.208554, 17.246394], [2.491176, 2.706366, 1.816208], [2.495496, 2.762633, 9.493795], [2.499816, 2.8189, 17.171382], [1.081917, 1.579136, 4.053331], [1.086237, 1.635403, 11.730918], [1.090557, 1.69167, 19.408505], [3.962908, 1.106984, 3.68781], [3.967228, 1.163251, 11.365397], [3.971548, 1.219518, 19.042984], [1.550412, 4.458283, 3.989777], [1.554732, 4.51455, 11.667364], [1.559052, 4.570817, 19.344951], [4.431403, 3.986131, 3.624256], [4.435723, 4.042398, 11.301843], [4.440043, 4.098665, 18.97943], [5.239922, 5.469248, 5.786366], [5.244242, 5.525515, 13.463953], [3.022144, 2.858901, 5.861378], [3.026464, 2.915168, 13.538965], [3.030784, 2.971435, 21.216552], [0.0, -0.0, 0.0], [0.00432, 0.056267, 7.677587], [0.00864, 0.112534, 15.355174], [2.75882, 2.810767, 7.677587], [2.76314, 2.867034, 15.355174], [0.00216, 0.028134, 3.838793], [0.00648, 0.084401, 11.51638], [0.0108, 0.140668, 19.193967], [2.75666, 2.782634, 3.838793], [2.76098, 2.838901, 11.51638], [2.7653, 2.895168, 19.193967], [2.749221, 5.50644, 1.873003], [2.753541, 0.053707, 9.55059], [2.757861, 0.109974, 17.228177], [0.009192, 2.72219, 1.864631], [0.013512, 2.778457, 9.542218], [0.017832, 2.834724, 17.219805], [2.764099, 0.058827, 5.804584], [2.768419, 0.115094, 13.482171], [5.504128, 2.843077, 5.812956], [5.508448, 2.899344, 13.490543], [5.512768, 2.955611, 21.16813], [1.255758, 1.668498, 22.773111], [1.255758, 1.668498, 30.561112], [1.255758, 1.668498, 38.349113], [4.010258, 1.39547, 23.347619], [4.010258, 1.39547, 31.13562], [4.010258, 1.39547, 38.923621], [3.998378, 1.240736, 0.287254], [1.522502, 4.422998, 22.773111], [1.522502, 4.422998, 30.561112], [1.522502, 4.422998, 38.349113], [4.277002, 4.14997, 23.347619], [4.277002, 4.14997, 31.13562], [4.277002, 4.14997, 38.923621], [4.265122, 3.995236, 0.287254], [0.390951, 0.203865, 25.007365], [0.390951, 0.203865, 32.795366], [0.390951, 0.203865, 40.583367], [2.387309, 2.958365, 25.007365], [2.387309, 2.958365, 32.795366], [2.387309, 2.958365, 40.583367], [1.255758, 1.668498, 27.241619], [1.255758, 1.668498, 35.02962], [1.255758, 1.668498, 42.817621], [4.010258, 1.39547, 26.667112], [4.010258, 1.39547, 34.455113], [4.010258, 1.39547, 42.243114], [1.522502, 4.422998, 27.241619], [1.522502, 4.422998, 35.02962], [1.522502, 4.422998, 42.817621], [4.277002, 4.14997, 26.667112], [4.277002, 4.14997, 34.455113], [4.277002, 4.14997, 42.243114], [5.141809, 0.105603, 21.113365], [5.141809, 0.105603, 28.901366], [5.141809, 5.614603, 36.689367], [5.141809, 5.614603, 44.477368], [3.145451, 2.860103, 28.901366], [3.145451, 2.860103, 36.689367], [3.145451, 2.860103, 44.477368], [0.01188, 0.154734, 23.060365], [0.01188, 0.154734, 30.848366], [0.01188, 0.154734, 38.636367], [2.76638, 2.909234, 23.060365], [2.76638, 2.909234, 30.848366], [2.76638, 2.909234, 38.636367], [2.7545, 2.7545, 0.0], [0.01188, 0.154734, 26.954365], [0.01188, 0.154734, 34.742366], [0.01188, 0.154734, 42.530367], [2.76638, 2.909234, 26.954365], [2.76638, 2.909234, 34.742366], [2.76638, 2.909234, 42.530367], [2.797058, 5.546007, 25.007365], [2.797058, 5.546007, 32.795366], [2.797058, 5.546007, 40.583367], [5.490202, 2.791507, 25.007365], [5.490202, 2.791507, 32.795366], [5.490202, 2.791507, 40.583367], [2.735702, 0.272461, 21.113365], [2.735702, 0.272461, 28.901366], [2.735702, 0.272461, 36.689367], [2.735702, 0.272461, 44.477368], [0.042558, 3.026961, 28.901366], [0.042558, 3.026961, 36.689367], [0.042558, 3.026961, 44.477368]]}, "structure_after_relaxing_A": {"symbols": ["O", "O", "O", "O", "O", "O", "O", "O", "O", "O", "O", "O", "O", "O", "O", "O", "O", "O", "O", "O", "O", "O", "O", "O", "O", "O", "O", "O", "O", "O", "O", "O", "O", "Al", "Al", "Al", "Al", "Al", "Al", "Al", "Al", "Sc", "Sc", "Sc", "La", "La", "La", "La", "La", "La", "La", "La", "La", "La", "La", "O", "O", "O", "O", "O", "O", "O", "O", "O", "O", "O", "O", "O", "O", "O", "O", "O", "O", "O", "O", "O", "O", "O", "O", "O", "O", "O", "O", "O", "O", "O", "O", "O", "O", "O", "O", "O", "O", "O", "Ga", "Ga", "Ga", "Ga", "Ga", "Ga", "Ga", "Ga", "Ga", "Ga", "Ga", "Ga", "Ga", "La", "La", "La", "La", "La", "La", "La", "La", "La", "La", "La", "La", "La"], "cell": [[5.509, 0.0, 0.0], [0.0, 5.509, 0.0], [0.01188, 0.154734, 46.424368]], "positions": [[1.373278, 1.498343, 46.117476], [1.439527, 1.363917, 7.448384], [1.429169, 1.435681, 15.113912], [4.206694, 1.493147, 7.819375], [4.19265, 1.530733, 15.51211], [1.348023, 4.314936, 46.151789], [1.310946, 4.128387, 7.535799], [1.331305, 4.200397, 15.183774], [4.078113, 4.257617, 7.90679], [4.101259, 4.296384, 15.584718], [0.329274, 0.076086, 1.87511], [0.277718, 0.152287, 9.568807], [0.324918, 0.19311, 17.234848], [2.434992, 2.761992, 1.826782], [2.495496, 2.762633, 9.493795], [2.462601, 2.845208, 17.162188], [1.09765, 1.5685, 4.063201], [1.086237, 1.635403, 11.730918], [1.130305, 1.655431, 19.432173], [3.986978, 1.127142, 3.639544], [3.967228, 1.163251, 11.365397], [4.017435, 1.278314, 18.940487], [1.541422, 4.448561, 4.027138], [1.554732, 4.51455, 11.667364], [1.501065, 4.529477, 19.410074], [4.42172, 4.002922, 3.604732], [4.435723, 4.042398, 11.301843], [4.388463, 4.151422, 18.920723], [5.225356, 5.477576, 5.78353], [5.244242, 5.525515, 13.463953], [3.032966, 2.849757, 5.860081], [3.026464, 2.915168, 13.538965], [3.120556, 2.862738, 21.196076], [0.000942, 0.013979, -0.027901], [0.00432, 0.056267, 7.677587], [0.01903, 0.108897, 15.34872], [2.75882, 2.810767, 7.677587], [2.752121, 2.870637, 15.350579], [0.01349, 0.028792, 3.831994], [0.00648, 0.084401, 11.51638], [-0.001044, 0.154225, 19.16509], [2.754399, 2.78686, 3.840103], [2.76098, 2.838901, 11.51638], [2.769355, 2.908602, 19.178388], [2.768347, 5.490997, 1.856631], [2.753541, 0.053707, 9.55059], [2.76957, 0.107855, 17.213579], [-0.002648, 2.714575, 1.855856], [0.013512, 2.778457, 9.542218], [0.004294, 2.831854, 17.21347], [2.765498, 0.064949, 5.80484], [2.768419, 0.115094, 13.482171], [5.509554, 2.846892, 5.80933], [5.508448, 2.899344, 13.490543], [5.538078, 3.033722, 21.146696], [1.243932, 1.660036, 22.794989], [1.255758, 1.668498, 30.561112], [1.25041, 1.669376, 38.349746], [4.005283, 1.38497, 23.371977], [4.010258, 1.39547, 31.13562], [4.003142, 1.383908, 38.924], [4.17969, 1.374135, 0.189484], [1.508948, 4.415406, 22.800654], [1.522502, 4.422998, 30.561112], [1.527105, 4.424176, 38.353103], [4.268429, 4.151671, 23.380486], [4.277002, 4.14997, 31.13562], [4.28181, 4.1382, 38.925331], [4.153349, 4.183254, 0.221126], [0.389577, 0.203579, 25.026502], [0.390951, 0.203865, 32.795366], [0.383132, 0.201997, 40.587544], [2.381602, 2.949344, 25.030036], [2.387309, 2.958365, 32.795366], [2.390886, 2.947194, 40.582226], [1.258029, 1.662712, 27.256519], [1.255758, 1.668498, 35.02962], [1.247199, 1.663648, 42.812093], [4.0107, 1.395768, 26.683069], [4.010258, 1.39547, 34.455113], [3.994977, 1.371061, 42.269093], [1.518554, 4.416727, 27.253948], [1.522502, 4.422998, 35.02962], [1.525825, 4.417525, 42.804313], [4.271279, 4.148945, 26.681309], [4.277002, 4.14997, 34.455113], [4.28467, 4.129049, 42.255455], [5.14187, 0.079532, 21.10744], [5.140397, 0.103483, 28.907549], [5.141809, 5.614603, 36.689367], [5.168948, 5.623832, 44.500486], [3.145991, 2.859264, 28.90968], [3.145451, 2.860103, 36.689367], [3.122313, 2.899503, 44.460164], [0.00229, 0.150152, 23.06938], [0.01188, 0.154734, 30.848366], [0.010327, 0.149927, 38.639484], [2.759267, 2.90072, 23.105552], [2.76638, 2.909234, 30.848366], [2.766841, 2.903972, 38.635498], [2.761476, 2.768501, -0.062527], [0.01095, 0.151742, 26.965232], [0.01188, 0.154734, 34.742366], [0.011871, 0.137615, 42.54903], [2.76469, 2.905926, 26.971904], [2.76638, 2.909234, 34.742366], [2.758402, 2.893089, 42.522968], [2.791485, 5.542537, 25.031717], [2.797058, 5.546007, 32.795366], [2.793057, 5.534725, 40.586891], [5.485576, 2.786093, 25.026944], [5.490202, 2.791507, 32.795366], [5.488935, 2.778303, 40.588235], [2.732022, 0.261609, 21.152473], [2.736429, 0.270221, 28.908773], [2.735702, 0.272461, 36.689367], [2.75155, 0.209719, 44.475159], [0.041083, 3.025094, 28.908527], [0.042558, 3.026961, 36.689367], [0.034101, 2.969176, 44.482025]]}}, "run_times": ["r²SCAN relaxation of a strained layer in the DFT code, 2 runs (20 atoms): 91 to 106 s each on 16 vCPUs (Intel Xeon).", "r²SCAN bands and permittivity of a strained layer in the DFT code (20 atoms): 286 s on 16 vCPUs (Intel Xeon).", "r²SCAN, HSE06, dielectric-dependent hybrid and spin–orbit levels of a strained layer in the DFT code, 2 runs (20 atoms): 123 to 341 s each on 16 vCPUs (AMD EPYC, Intel Xeon).", "r²SCAN relaxation of a strained layer in the DFT code, 2 runs (20 atoms): 37 s each on 16 vCPUs (AMD EPYC).", "r²SCAN bands and permittivity of a strained layer in the DFT code (20 atoms): 237 s on 16 vCPUs (AMD EPYC).", "r²SCAN relaxation of the superlattice (120 atoms): 248 s on 16 vCPUs (Intel Xeon)."]}